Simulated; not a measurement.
{"formula": "TaCuGe", "space_group": "Pnma", "property": "relaxed structure and formation energy", "method": {"name": "r²SCAN", "program": "dft", "known_error": "On alloys and other crystals with few anions or none in our tests, it missed measured formation enthalpies by 0.05 eV per atom and volumes by 1.5% on average. Its competing phases and elements may have used any of our builds. Put on one zero, their energies agreed within 0.13 meV per atom in nine of ten, but about one magnetic run in fifty ended in another state."}, "notes": ["A learned potential took the relaxation's first steps, and DFT finished it. No distortion of lower symmetry was looked for, except any that an order of spins or orbitals brings, so the crystal may be unstable against one.", "The values with spin–orbit coupling rest on a further run, with no atom moved. All the others leave it out.", "The hull is built from a list of measured and predicted phases of these elements, in the same method. Most of those were relaxed by a learned potential and then loosely by DFT, which in a few left the potential's cell as it was.", "In our tests the cohesive energies of 22 transition metals missed by 0.4 eV per atom on average, and a compound carries its elements' errors in proportion.", "The states at the Fermi level are averaged over about 0.1 eV.", "The formation energy is relative to bcc Ta, fcc Cu and diamond Ge.", "Our list of phases has no other structure of this formula, so none was compared."], "structure": {"cell": {"a": 6.353, "b": 3.717, "c": 7.402}, "sites": [["Ta", "4c", 0.0159, 0.25, 0.1632], ["Cu", "4c", 0.1598, 0.25, 0.5741], ["Ge", "4c", 0.2846, 0.25, 0.878]], "relaxed_in": "r²SCAN", "before_relaxation": {"source": "a calculated one from the Alexandria database", "space_group": "Pnma", "cell": {"a": 6.393, "b": 3.751, "c": 7.485}, "sites": [["Ta", "4c", 0.0163, 0.25, 0.1636], ["Cu", "4c", 0.1596, 0.25, 0.573], ["Ge", "4c", 0.2829, 0.25, 0.877]]}}, "values": {"formation_energy_eV_per_atom": -0.209, "energy_above_hull_meV_per_atom": 35, "cohesive_energy_eV_per_atom": 5.45, "band_gap_eV": 0.0, "states_at_fermi_level_per_eV_per_atom": 0.07, "unenhanced_sommerfeld_coefficient_mJ_per_K2_per_mol_of_atoms": 0.18, "density_g_per_cm3": 12.05, "volume_Å3_per_atom": 14.56, "magnetic_order": "none", "formation_energy_with_spin_orbit_eV_per_atom": -0.212, "band_gap_with_spin_orbit_eV": 0.0, "states_at_fermi_level_with_spin_orbit_per_eV_per_atom": 0.06, "dimensions_of_bonding": 3, "is_polar": false, "nearest_neighbours_Å": {"Cu–Ge": 2.38, "Ta–Ge": 2.68}, "neighbours": {"Ta": "5 Ge (2 at 2.68, 1 at 2.72 and 2 at 2.75 Å), 6 Cu at 2.85 to 3.18 Å and 4 Ta (2 at 3.06 and 2 at 3.43 Å)", "Cu": "4 Ge (2 at 2.38, 1 at 2.39 and 1 at 2.41 Å), 6 Ta at 2.85 to 3.18 Å and 2 Cu at 2.96 Å [distorted cuboctahedron]", "Ge": "4 Cu (2 at 2.38, 1 at 2.39 and 1 at 2.41 Å) and 5 Ta (2 at 2.68, 1 at 2.72 and 2 at 2.75 Å)"}, "shortest_distances_of_other_pairs_Å": {"Ge–Ge": 3.7}, "lowest_mixture_of_other_formulas": [{"formula": "Ta5Cu4Ge4", "space_group": "I4/m", "share_of_atoms": 0.867, "formation_energy_eV_per_atom": -0.282, "structure_is_by_analogy": true}, {"formula": "Cu", "share_of_atoms": 0.067}, {"formula": "Ge", "share_of_atoms": 0.067}], "energy_above_that_mixture_meV_per_atom": 35}, "notes_on_the_results": {"notes": ["No lower state came from starting with parallel spins.", "It has no gap, as the valence and conduction bands overlap, by at least 0.27 eV.", "With spin–orbit coupling it has no gap, as the valence and conduction bands touch. Without it there is none, as they overlap by at least 0.27 eV."]}, "run_times": {"relaxation_and_ground_state": ["The learned potential PET-MAD, first guess at the structure, which DFT may not use (12 atoms): 18 s on 4 vCPUs (AMD EPYC).", "r²SCAN single point, 5 runs (12 atoms): from 10 s (200 k-points, light settings) to 24 s (500 k-points) on 4 vCPUs (Intel Xeon), summing to 87 s.", "r²SCAN relaxation (12 atoms, 224 k-points, 6 steps): 18 s on 16 vCPUs (Intel Xeon).", "r²SCAN single point with band energies, 3 runs (12 atoms, 270 k-points): from 6 s (bands at 72 k-points) to 38 s (bands at 719 k-points) on 16 vCPUs, summing to 52 s.", "r²SCAN single point with band energies (12 atoms, 270 k-points, bands at 25 k-points): 14 s on 4 vCPUs (Intel Xeon).", "r²SCAN single point with density of states (12 atoms, 108 k-points, 864-point k-mesh for the density of states): 19 s on 16 vCPUs (Intel Xeon).", "r²SCAN+SOC single point with density of states (12 atoms, 108 k-points, 864-point k-mesh for the density of states): 4.7 min on 16 vCPUs (Intel Xeon).", "r²SCAN+SOC single point with band energies (12 atoms, 108 k-points, bands at 15 k-points): 25 s on 16 vCPUs (Intel Xeon).", "Together these used 1.9 vCPU-hours."]}}